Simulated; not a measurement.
{"formula": "LaNi4Pd8", "space_group": "I4/mmm", "property": "magnetocrystalline anisotropy and orbital moments", "method": {"name": "r²SCAN with spin–orbit coupling, in the projected form, by second variation, summed by tetrahedra, without the spins' canting", "program": "dft", "known_error": "On 20 ferromagnetic metals in our tests, given their measured structures and orders, it had the measured easy direction for 16 and the anisotropy constant within a factor of two for 10, but another order can reverse its sign. r²SCAN has no unique form for spins that can tilt. On 60 random magnets with small cells, in the DFT code but with smearing, older PAW data and coarser k-meshes, the spin–orbit part in its multicollinear form, which we trust less, differed from the projected form's by a median of 21%, and had the other sign for 6."}, "notes": ["The anisotropy field is 2K/M, the magnetic hardness is √(K/μ₀M²), and the bound on the energy product is for a coercivity as large as that field.", "The anisotropy is for 0 K, and includes the dipolar energy. We haven't tested the orbital moments against measurements.", "An element's sites are numbered as they come in the structure.", "The remaining notes are on the crystal's structure and ground state.", "r²SCAN can give a metal moments that are too large, or that the real one lacks, and can choose the wrong order."], "structure": {"cell": {"a": 8.823, "c": 5.015}, "sites": [["La", "2a", 0, 0, 0], ["Ni", "8f", 0.25, 0.25, 0.25], ["Pd", "8i", 0.3469, 0, 0], ["Pd", "8j", 0.278, 0.5, 0]], "relaxed_in": "r²SCAN", "starting_structure": "a calculated one from the Alexandria database"}, "values": {"anisotropy_constant_MJ_per_m3": 0.26, "anisotropy_energy_meV_per_magnetic_atom": 0.081, "easy_axis": "c", "direction_is_clear_of_the_k_point_error": true, "anisotropy_field_T": 2.4, "magnetic_hardness_parameter": 2.05, "bound_on_the_energy_product_kJ_per_m3": 16, "spin_magnetisation_T": 0.28, "orbital_moments_μB": {"spins along c": {"La": -0.01, "Ni": 0.065, "Pd1": 0.024, "Pd2": 0.024}, "spins along a": {"La": -0.003, "Ni": 0.067, "Pd1": 0.016, "Pd2": 0.022}}}, "ground_state": {"method": "r²SCAN", "program": "dft", "energy_above_hull_meV_per_atom": 27, "magnetic_order": "ferromagnetic"}, "notes_on_the_results": {"notes": ["Spin–orbit coupling is added to the collinear state by second variation. In r²SCAN the spin moments within atomic spheres are La −0.06, Ni 0.98, Pd1 0.16, Pd2 0.18 μB.", "The easy axis is c. Spins at right angles to it, along a, cost 0.081 meV per magnetic atom more, so K = 0.265 MJ/m³, to within about 0.047 from the k-points and how they are summed.", "In meV per magnetic atom, the energy along a less that along c is made of +0.045 from spin–orbit coupling in second variation with smearing, +0.029 from removing the smearing and +0.007 from the dipolar fields between the atoms (without a sample's shape). Half the change in each element's spin–orbit energy is La −0.003, Ni +0.050, Pd +0.019. That splits what two elements cause together equally between them, and would add up to the first part if second order were exact. Here the shares add up to +0.066, which is far from it, so they are at best a rough guide to which element causes the anisotropy.", "Orbital moments are means over a site's atoms, projected on orthogonalised (Löwdin) atomic orbitals, in second variation, and positive where parallel to the atom's spin.", "The dipolar part is summed over the spin density of the run without spin–orbit coupling. It leaves out each atom's field on itself, taking an atom to be all the points that lie nearest to it.", "In its projected form, r²SCAN sees the spin density only along the direction that is being tested, so a tilt of the spins away from that direction has no exchange field. Symmetry lets the spins cant when they lie along some of these directions. The projected form leaves out the energy of that canting, which can exceed the whole anisotropy, and reverse its sign.", "By the DFT code's own check, the state without spin–orbit coupling may be unstable. No lower one was sought, and it could have another anisotropy.", "The finest k-mesh has 9,720 points. The directions' energies are summed on it by tetrahedra, which have no smearing but converge more slowly with the k-mesh. The density, the spin and orbital moments and the elements' shares have a Gaussian smearing of 0.1 eV. The PAW data and the cutoff, of 528 eV, are the defaults of the DFT code."]}, "run_times": {"this_property": ["r²SCAN single point (13 atoms, 360 k-points, spin-polarised): 54 s on 8 vCPUs (Intel Xeon).", "NumPy and SciPy, dipolar sum over the spin density: 8 s on 8 vCPUs (Intel Xeon).", "r²SCAN single point with force-theorem magnetic anisotropy, continued from the converged state, 2 runs (13 atoms, 360 k-points, spin-polarised): 5.9 min (2,880-point k-mesh for the non-self-consistent bands) and 14 min (9,720-point k-mesh for the non-self-consistent bands) on 8 vCPUs (Intel Xeon).", "Together these used 2.8 vCPU-hours."]}}